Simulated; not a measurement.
{"formula": "CaSnN2", "space_group": "Pna2_1", "property": "orbital make-up of the electronic states", "method": {"name": "r²SCAN, with Löwdin's projections of the states", "program": "our DFT code", "known_error": "In our tests on 61 crystals, our DFT code and VASP agreed within 0.05 eV on a centre and 1 point on a share nine times in ten, but another choice of orbitals often changes a share by 10 to 60% of itself, and typically moves a centre by 0.1 eV, or by 0.3 for an early metal's d and 0.7 for a metal's p."}, "notes": ["Our DFT code projects the states on free atoms' orbitals, made orthogonal by Löwdin's method, and our own script averages over energy, so counts and shares are approximate.", "A shell's centre is the mean energy of the middle 80% of its filled states, over all its element's atoms, and its marks are the means around their 10% and 90% points. Its count includes its share of the bonds, so a formally empty shell has one too.", "What a shell has below the lowest energy that is counted, as in the 2s bands of N, O and F, is left out, so its count can be short.", "Energies are from the valence-band top, and states are counted down to −12 eV, or −17 for Sn 5s. A shell may have gaps between its marks, so its centre is a mean and needn't be a level. Weight in a distant band can pull a mark far out, and the centre too.", "The shares of the highest filled and the lowest empty state are means over any states that are degenerate with them. Those within 0.3 eV can differ, since a flatter band nearby can outweigh that state.", "The empty d shell of Ca is projected on for the shares, and not for the counts.", "The d shell of Ca is wide enough to take in part of the neighbours' states, so its weight in the filled states can be too high.", "These states are calculated without spin–orbit coupling, which would split Sn 5p.", "The remaining notes are on the crystal's structure and ground state.", "The gap in r²SCAN is typically 20 to 30% too narrow, by our tests."], "caution": "Some of these results are doubtful; see the notes after them.", "values": {"filled_shells": {"Sn 5s": {"electrons_per_atom": 1.0, "centre_eV": -7.82, "lower_mark_eV": -14.2, "upper_mark_eV": -4.1}, "Sn 5p": {"electrons_per_atom": 1.2, "centre_eV": -2.7, "lower_mark_eV": -4.4, "upper_mark_eV": -1.3}, "N 2p": {"electrons_per_atom": 4.5, "centre_eV": -1.49, "lower_mark_eV": -4.4, "upper_mark_eV": -0.3}}, "shares_within_0.3_eV_of_the_valence_band_top_percent": {"N 2p": 90, "Ca 3d": 6, "the rest": 4}, "shares_within_0.3_eV_of_the_conduction_band_bottom_percent": {"N 2p": 21, "Sn 5s": 13, "Ca 3d": 2, "Sn 5p": 1, "the rest": 64}, "shares_of_the_highest_filled_state_percent": {"N 2p": 91, "Ca 3d": 6, "the rest": 3}, "shares_of_the_lowest_empty_state_percent": {"N 2p": 17, "Sn 5s": 12, "Ca 3d": 1, "the rest": 70}}, "structure": {"cell": {"a": 6.11, "b": 7.708, "c": 5.603}, "sites": [["Ca", "4a", 0.0824, 0.1229, 0], ["Sn", "4a", 0.0695, 0.6271, 0.0167], ["N", "4a", 0.0487, 0.6031, 0.3849], ["N", "4a", 0.0997, 0.1471, 0.4303]], "relaxed_in": "r²SCAN", "starting_structure": "a calculated one from the Materials Project"}, "ground_state": {"method": "r²SCAN", "program": "our DFT code", "energy_above_hull_meV_per_atom": 25, "magnetic_order": "none"}, "notes_on_the_results": {"notes": ["The rest of the states lies in shells that aren't named, such as most elements' outer s, or in no orbital, as between the atoms. At the conduction-band bottom it is so large that the named shells are a poor description. Most metals' empty p shells aren't projected on, so their neighbours' counts and shares take in part of that weight.", "The remaining notes are on the crystal's structure and ground state.", "The crystal lies 25 meV per atom above another structure of this formula, one from Alexandria in space group R-3m."]}, "run_times": {"this_property": ["Our DFT code, r²SCAN single point with density of states, 2 runs (16 atoms, 80 k-points, 720-point k-mesh for the density of states): 41 to 43 s each on 16 vCPUs (AMD EPYC).", "Of these, the runs added for the analysis of the shells (methods run: r²SCAN) used 11 vCPU-minutes.", "Of these, the runs added for the analysis of the band edges (methods run: r²SCAN) used 11 vCPU-minutes.", "A calculation may also rest on runs that weren't added for it."]}}